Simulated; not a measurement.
{"formula": "SrCaO2", "space_group": "I4_1/amd", "property": "surface energy and band edges", "of": {"face": "(0 0 1)", "termination": "O, with SrCa at 0.10 Å beneath it as cut"}, "method": {"name": "r²SCAN on a slab, with HSE06 for the band edges that are marked so", "program": "dft", "known_error": "In our tests on ten faces, ionisation energies were on average 0.4 eV off in HSE06 and 0.8 in r²SCAN, and up to 1.1 and 1.7 too low (MgO), and seven faces' affinities 0.3 and 0.4 eV off on average, and up to 0.9 and 1.2; the surface energy is untested."}, "notes": ["The band edges are the crystal's own, and leave out the face's states in the gap.", "The cut breaks 8.0 Ca–O (2.38 Å) and 8.0 Sr–O (2.58 Å) bonds per nm², for the two new faces together.", "The slab is bare and stoichiometric. A learned potential (PET-OMat) chose its cut and starting positions, from which r²SCAN relaxed it, with its middle held. A reconstruction may have been missed.", "The remaining notes are on the crystal's structure and ground state.", "The gap in r²SCAN is typically 20 to 30% too narrow, by our tests."], "caution": "Some of these results are doubtful; see the notes after them.", "values": {"surface_energy_J_per_m2": 0.69, "ionisation_energy_eV": 4.05, "electron_affinity_eV": 0.09, "ionisation_energy_hse06_eV": 4.66, "electron_affinity_hse06_eV": -0.36, "gap_at_face_eV": 3.06, "filled_surface_states_above_valence_top_eV": 0.24, "empty_surface_states_below_conduction_bottom_eV": 0.66, "tensile_surface_stress_averaged_over_directions_N_per_m": 1.9, "outer_atoms_move_out_from_slab_middle_A": {"O": -0.1}}, "structure": {"origin_choice": 2, "cell": {"a": 5, "c": 9.926}, "sites": [["Sr", "4a", 0, 0.75, 0.125], ["Ca", "4b", 0, 0.25, 0.375], ["O", "8e", 0, 0.25, 0.1351]], "relaxed_in": "r²SCAN", "starting_structure": "a calculated one from the Alexandria database", "slab": {"atoms": 40, "thickness_A": 24.8, "surface_cell": {"a": 5.0, "b": 5.0, "gamma": 90.0}}}, "ground_state": {"method": "r²SCAN", "program": "dft", "energy_above_hull_meV_per_atom": 35, "magnetic_order": "none"}, "notes_on_the_results": {"notes": ["The lowest of the face's empty states lies only 0.75 eV under the vacuum level, and so may reach well outside the face.", "The remaining notes are on the crystal's structure and ground state.", "Another structure of this formula, one from Alexandria in space group R-3m, lies 6 meV per atom below the crystal."]}, "run_times": {"this_property": ["The learned potential PET-OMat, first guess at the structure, which DFT may not use (8 atoms): 10 s on 4 vCPUs (AMD EPYC).", "The learned potential PET-OMat, screening and relaxations of candidate slabs, 3 runs (at most 128 atoms): from 18 s (1 face) to 2.6 min (13 faces) on 16 vCPUs (AMD EPYC), summing to 3.8 min.", "r²SCAN relaxation in a fixed cell, 6 runs (cell with vacuum): from 10 s (24 atoms, 16 k-points, 4 steps) to 34 s (64 atoms, 8 k-points, 4 steps) on 16 vCPUs (AMD EPYC), summing to 2.0 min.", "r²SCAN single point, 8 runs: from 4 s (8 atoms, 5×5×5 k-mesh) to 28 s (24 atoms, 25 k-points, cell with vacuum) on 4 vCPUs (AMD EPYC), summing to 2.0 min.", "r²SCAN single point, 4 runs (cell with vacuum): from 15 s (40 atoms, 15 k-points) to 22 s (64 atoms, 15 k-points) on 16 vCPUs (AMD EPYC), summing to 76 s.", "r²SCAN single point with band energies, 3 runs (cell with vacuum): from 29 s (40 atoms, 25 k-points, bands at 28 k-points) to 60 s (64 atoms, 15 k-points, bands at 18 k-points) on 16 vCPUs (AMD EPYC), summing to 2.0 min.", "r²SCAN single point with band energies (8 atoms, 75 k-points, bands at 1 k-point): 3 s on 4 vCPUs (AMD EPYC).", "HSE06 single point with band energies (8 atoms, 75 k-points, bands at 1 k-point): 7 s on 16 vCPUs (AMD EPYC).", "HSE06 single point, 3 runs (cell with vacuum): from 17 s (24 atoms, 9 k-points) to 41 s (40 atoms, 6 k-points) on 16 vCPUs (AMD EPYC), summing to 82 s.", "Together these used 3.0 vCPU-hours.", "These runs were for 3 cuts of its faces together."]}}